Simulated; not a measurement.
{"formula": "KIn(BF4)2", "space_group": "P-3", "property": "orbital make-up of the electronic states", "method": {"name": "r²SCAN, with Löwdin's projections of the states", "program": "our DFT code", "known_error": "In our tests on 61 crystals, our DFT code and VASP agreed within 0.05 eV on a centre and 1 point on a share nine times in ten, but another choice of orbitals often changes a share by 10 to 60% of itself, and typically moves a centre by 0.1 eV, or by 0.3 for an early metal's d and 0.7 for a metal's p."}, "notes": ["Our DFT code projects the states on free atoms' orbitals, made orthogonal by Löwdin's method, and our own script averages over energy, so counts and shares are approximate.", "A shell's centre is the mean energy of the middle 80% of its filled states, over all its element's atoms, and its marks are the means around their 10% and 90% points. Its count includes its share of the bonds, so a formally empty shell has one too.", "What a shell has below the lowest energy that is counted, as in the 2s bands of N, O and F, is left out, so its count can be short.", "Energies are from the valence-band top, and states are counted down to −12 eV, or −17 for K 3p and In 5s. A shell may have gaps between its marks, so its centre is a mean and needn't be a level. Weight in a distant band can pull a mark far out, and the centre too.", "The shares of the highest filled and the lowest empty state are means over any states that are degenerate with them. Those within 0.3 eV can differ, since a flatter band nearby can outweigh that state.", "The rest of the states lies in shells that aren't named, such as most elements' outer s, or in no orbital, as between the atoms. Most metals' empty p shells aren't projected on, so their neighbours' counts and shares take in part of that weight.", "These states are calculated without spin–orbit coupling, which would split In 5p.", "The remaining notes are on the crystal's structure and ground state.", "The gap of a halide in r²SCAN is typically 25 to 35% too narrow, by our tests."], "values": {"filled_shells": {"K 3p": {"electrons_per_atom": 6.0, "centre_eV": -11.31, "lower_mark_eV": -11.4, "upper_mark_eV": -11.2}, "In 5s": {"electrons_per_atom": 1.9, "centre_eV": -0.5, "lower_mark_eV": -4.0, "upper_mark_eV": 0.0}, "In 5p": {"electrons_per_atom": 0.3, "centre_eV": -4.13, "lower_mark_eV": -6.8, "upper_mark_eV": -3.1}, "B 2p": {"electrons_per_atom": 0.8, "centre_eV": -6.37, "lower_mark_eV": -6.5, "upper_mark_eV": -5.9}, "F 2p": {"electrons_per_atom": 5.6, "centre_eV": -4.17, "lower_mark_eV": -6.9, "upper_mark_eV": -2.6}}, "shares_within_0.3_eV_of_the_valence_band_top_percent": {"In 5s": 81, "F 2p": 17, "the rest": 2}, "shares_within_0.3_eV_of_the_conduction_band_bottom_percent": {"In 5p": 82, "F 2p": 4, "B 2p": 1, "the rest": 13}, "shares_of_the_highest_filled_state_percent": {"In 5s": 81, "F 2p": 18, "the rest": 1}, "shares_of_the_lowest_empty_state_percent": {"In 5p": 60, "B 2p": 2, "F 2p": 1, "the rest": 37}}, "structure": {"cell": {"a": 5.272, "c": 8.513}, "sites": [["K", "1a", 0, 0, 0], ["In", "1b", 0, 0, 0.5], ["B", "2d", "1/3", "2/3", 0.2753], ["F", "2d", "1/3", "2/3", 0.4398], ["F", "6g", 0.114, 0.3932, 0.2202]], "relaxed_in": "r²SCAN", "starting_structure": "a calculated one from the Alexandria database"}, "ground_state": {"method": "r²SCAN", "program": "our DFT code", "energy_above_hull_meV_per_atom": 30, "magnetic_order": "none"}, "notes_on_the_results": {"notes": ["The highest energy at which K 3p holds most of the states is −11.27 eV, and the next band begins 3.20 eV above that."]}, "run_times": {"this_property": ["Our DFT code, r²SCAN single point with density of states (12 atoms, 108 k-points, 1,008-point k-mesh for the density of states): 32 s on 16 vCPUs (Intel Xeon)."]}}